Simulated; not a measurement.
{"property": "migration barrier, by several methods", "host": "CaF2", "host_structure": "fluorite-type", "defect": "interstitial H", "charge": 1, "unpaired_electrons": 0, "definition": "The highest point of the lowest path that was found on which the guest can travel without end in at least one direction, counted from the defect's lowest form (a form is a relaxed local minimum), at a fixed charge and spin. As for diffusion in equilibrium, the path needn't pass through that form, though a guest that starts there has to get out of it first. The guest may take a host atom's site while that atom stays beside it (within 3.3 Å for the lowest form, unless the path has a lower one, and about 4.7 Å on the way, or 0.3 Å more in the larger cell). It leaves out the energy to form the defect, and any trapping at others. That path is r²SCAN's, for travel in all three dimensions. A rough first look in r²SCAN tried the charges +1 and −1. This one was taken as the lowest of those over part of the gap. It needn't be the stable one at a given Fermi level.", "in_every_method": "The structures are r²SCAN's, in fixed supercells on the host's r²SCAN lattice, and the other methods' values are at those. A method shares the doubts of those that it builds on. There is no zero-point, thermal or spin–orbit term, and the two functionals have no added dispersion term. The values are for supercells with no spin polarisation, and a state with opposite moments on two parts of the defect can be lower. A charged cell has a uniform background, and no correction, which would nearly cancel in a barrier.", "check_against_measurements": "Only the two functionals were set against measurements of anything like this defect. The search can miss a lower form or path, which no later method would mend, and a measured barrier can include trapping or be along a harder direction.", "methods": [{"method": "r²SCAN", "program": "dft", "how": "Plane-wave PAW DFT, on the host's r²SCAN lattice, with the supercell fixed and all atoms free. Forms were relaxed from many starts and joined by climbing-image elastic bands, in r²SCAN at 420 eV, in 81 sites with one mean-value k-point. The search then went on from its low forms and hops in 324 sites with the Γ point. In all it took 51 relaxations and 23 bands in r²SCAN. r²SCAN's barrier is from single points on the deciding structures, at 520 eV with one mean-value k-point. Those runs were made earlier, and aren't among the times below.", "known_error": "It missed 10 loosely measured barriers of interstitials, most in nitrides, by 0.43 eV on average (at worst 1.15 too low).", "barrier_eV": 0.5}, {"method": "HSE06", "program": "dft", "how": "r²SCAN's value, plus the change from r²SCAN to HSE06 in self-consistent single points, in 81 sites at 520 eV with one mean-value k-point.", "known_error": "With its own structures it did about as well as r²SCAN on those.", "barrier_eV": 0.52}, {"method": "RPA+ on r²SCAN's orbitals", "program": "dft", "how": "r²SCAN's value, plus the change from r²SCAN to exact exchange with random-phase correlation and a local short-range correction, evaluated once on r²SCAN's orbitals. That is for the whole cell of 81 sites at 500 eV, without the cores' correlation, at the one k-point (½, ½, 0).", "known_error": "It wasn't checked on this sort of defect, and was no nearer than r²SCAN to other guests' measured barriers. Another k-point moved its change by up to 0.24 eV in a test with a small gap, and by 0.03 or less in four others.", "barrier_eV": 0.44, "each_run_with_its_scf": ["14.4 minutes on 32 vCPUs, with 21 GiB", "29.9 minutes on 32 vCPUs, with 21 GiB"]}, {"method": "RPA+ on HSE06's orbitals", "program": "dft", "how": "HSE06's value, plus the change from HSE06 to exact exchange with random-phase correlation and a local short-range correction, evaluated once on HSE06's orbitals. That is for the whole cell of 81 sites at 500 eV, without the cores' correlation, at the one k-point (½, ½, 0).", "known_error": "It wasn't checked on this sort of defect, and was no nearer than r²SCAN to other guests' measured barriers. Other k-points moved its change by up to 0.05 eV in five hops in Si and Ge.", "barrier_eV": 0.45, "each_run_with_its_scf": ["20.9 minutes on 32 vCPUs, with 29 GiB", "19.5 minutes on 32 vCPUs, with 30 GiB"]}, {"method": "CCSD(T) embedded in RPA+", "program": "dft", "how": "The value in RPA+ on HSE06's orbitals, plus the change when coupled cluster with singles, doubles and perturbative triples replaces it for 56 electrons on and around 1 H, 4 F and 3 Ca, in the same cell and at the same k-point. It keeps about 8 to 11 virtual natural orbitals for each occupied one, with an MP2 correction for more. The rest of the crystal stays in RPA+.", "known_error": "It wasn't checked on this sort of defect, and was no nearer than r²SCAN to other guests' measured barriers. A larger region or more virtual orbitals moved it by up to 0.03 eV in five simple closed-shell hops.", "barrier_eV": 0.46, "each_run_with_its_scf_and_rpa": ["44.4 minutes on 32 vCPUs, with 36 GiB", "44.4 minutes on 32 vCPUs, with 36 GiB"]}], "warnings_in_those_runs": {"correlation_precision": "With these settings, the correlated method runs partly below double precision."}, "structures": {"about": "r²SCAN's places in the smaller cell, in Å, of the atoms near the change, at the minimum and then at the saddle, where like atoms are paired by nearness. The saddle needn't lie beside the minimum, so the arrows needn't show a single hop, and an atom's periodic image may be nearer to the guest than the place that is shown. A star marks CCSD(T)'s region.", "unit_cell_ang": [[5.439, 0.0, 0.0], [0.0, 5.439, 0.0], [0.0, 0.0, 5.439]], "supercell_ang": [[0.0, 8.158, 8.158], [8.158, 0.0, 8.158], [8.158, 8.158, 0.0]], "atoms": ["H* 0.00 0.00 0.00 → 0.75 0.33 0.60", "F* 1.13 0.00 0.00 → 1.41 0.14 -0.06", "F* -1.12 0.00 0.00 → -1.04 0.05 0.12", "F* 1.36 -0.05 2.68 → 1.24 0.05 2.40", "Ca* 0.00 1.58 -1.58 → -0.06 1.47 -1.50", "Ca* 0.00 -1.58 1.58 → -0.14 -1.60 1.50", "F* 1.36 2.68 -0.05 → 1.35 2.68 0.00", "Ca* 2.73 1.39 1.40 → 2.86 1.47 1.42", "F -1.36 -0.05 2.68 → -1.40 -0.08 2.75", "F -1.36 2.68 -0.05 → -1.37 2.72 -0.04", "F 1.36 0.05 -2.68 → 1.35 0.01 -2.67", "F 1.36 -2.68 0.05 → 1.33 -2.62 0.03", "F -1.36 0.05 -2.68 → -1.38 0.02 -2.68", "F -1.36 -2.68 0.05 → -1.40 -2.73 0.01", "F 1.35 2.70 2.70 → 1.40 2.72 2.72"]}, "run_times": ["r²SCAN single point, in the DFT code, 2 runs (82 atoms): 9 to 10 s each on 16 vCPUs (AMD EPYC).", "HSE06 single point, in the DFT code, 2 runs (82 atoms): 40 to 41 s each on 16 vCPUs (AMD EPYC).", "RPA+ single point on r²SCAN's orbitals, in the DFT code, 2 runs (82 atoms): 865 to 1,793 s each on 32 vCPUs (AMD EPYC).", "RPA+ single point on HSE06's orbitals, in the DFT code, 2 runs (82 atoms): 1,174 to 1,259 s each on 32 vCPUs (AMD EPYC).", "CCSD(T) within RPA+ single point on HSE06's orbitals, in the DFT code, 2 runs (82 atoms): 2,665 to 2,667 s each on 32 vCPUs (AMD EPYC)."]}